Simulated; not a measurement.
{"formula": "RbMgPuSe3", "space_group": "Cmcm", "property": "altermagnetism and spin splitting", "method": {"name": "r²SCAN+rVV10", "program": "dft", "known_error": "Its classing of a given order agreed with a second analysis for all 137 antiferromagnets in our tests, so it is as sure as the calculated order and structure."}, "notes": ["These values belong to the calculated collinear order, which may well not be the real one, and another order would have others.", "The values leave out spin–orbit coupling.", "The remaining notes are on the crystal's structure and ground state.", "A partly filled 5f shell has several states in r²SCAN, and a calculation can end in one that is up to 0.1 eV per atom above the lowest, with another gap and another ranking of the magnetic orders.", "The moments on plutonium are the spins alone, without the orbital moment, which opposes the spin and is usually as large or larger. The real moments on plutonium, and their order, may be quite different, or they may vanish. With five 5f electrons plutonium's real moment is about 1 μB at most, and with six it is zero, so a larger spin here doesn't mean a larger real moment.", "r²SCAN puts the filled 5f levels of plutonium too high and the empty ones too low, so the real gap may be much wider than r²SCAN's.", "With spin–orbit coupling a gap in r²SCAN+rVV10 is usually too narrow, so it needn't be nearer the real one than the gap without.", "r²SCAN+rVV10 can choose the wrong magnetic order, or give one to a crystal that really has none."], "caution": "The crystal's structure or ground state is in some doubt; see the notes after the results.", "structure": {"cell": {"a": 4.345, "b": 14.863, "c": 11.292}, "sites": [["Rb", "4c", 0, 0.2567, 0.25], ["Mg", "4c", 0, 0.5357, 0.25], ["Pu", "4a", 0, 0, 0], ["Se", "4c", 0, 0.9387, 0.25], ["Se", "8f", 0, 0.3751, 0.5594]], "relaxed_in": "r²SCAN+rVV10", "starting_structure": "a calculated one from the Alexandria database"}, "values": {"is_altermagnet": false, "largest_spin_moment_within_a_sphere_μB": 4.82, "best_other_order_less_best_altermagnet_meV_per_magnetic_atom": -3.1}, "ground_state": {"method": "r²SCAN+rVV10", "program": "dft", "energy_above_hull_meV_per_atom": 36, "magnetic_order": "antiferromagnetic"}, "notes_on_the_results": {"notes": ["In the calculated order, spins are opposed in all of the Pu–Pu pairs at 4.34 Å and in half at 5.65 Å. The real crystal's pattern can be another.", "It isn't an altermagnet, since a translation takes one spin's atoms to the other's, which makes the two spins' bands the same at every k-point. Of the orders that were searched, the best altermagnet lies 3.1 meV per Pu higher. That compares the best order of each sort on the structure and k-points of the search's rougher runs, and so leaves out what each gains by relaxing.", "The remaining notes are on the crystal's structure and ground state.", "The ground state's band edges weren't searched for again with spin–orbit coupling, so its gap with that may be too wide."]}}